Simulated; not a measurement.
{"formula": "Ag7AsS6", "space_group": "P2_13", "property": "relaxed structure and ground state", "method": {"name": "PBE+D3", "program": "dft", "in_general": "The crystal is relaxed with density functional theory in a plane-wave PAW code, using PBE+D3, with spin. That is PBE, a GGA functional, with the D3(BJ) correction for dispersion forces. DFT starts from a learned potential's guess (PET-MAD or PET-OMat) where that lies near the starting structure, and from the starting structure too where the guess goes far. A few collinear magnetic orders are tried wherever a moment survives, and the relaxation keeps the starting symmetry unless such an order lowers it. All this is at 0 K, for perfectly ordered crystals, without zero-point energy, spin–orbit coupling or a Hubbard U."}, "values": {"volume_Å3_per_atom": 19.98, "density_g_per_cm3": 6.07, "formation_energy_eV_per_atom": -0.065, "band_gap_eV": 0.46, "least_direct_gap_eV": 0.46, "magnetic_order": "none"}, "structure": {"cell": {"a": 10.382}, "sites": [["Ag", "4a", 0.3465, 0.3465, 0.3465], ["Ag", "12b", 0.0071, 0.279, 0.0105], ["Ag", "12b", 0.0759, 0.9028, 0.7365], ["As", "4a", 0.7506, 0.7506, 0.7506], ["S", "4a", 0.2127, 0.2127, 0.2127], ["S", "4a", 0.48, 0.48, 0.48], ["S", "4a", 0.8735, 0.8735, 0.8735], ["S", "12b", 0.1245, 0.122, 0.8623]], "relaxed_in": "PBE+D3", "starting_structure": "a measured one from the Crystallography Open Database", "before_relaxation": {"space_group": "P2_13", "cell": {"a": 10.475}, "sites": [["Ag", "4a", 0.354, 0.354, 0.354], ["Ag", "12b", 0.009, 0.2733, 0.0185], ["Ag", "12b", 0.0746, 0.9034, 0.7349], ["As", "4a", 0.7527, 0.7527, 0.7527], ["S", "4a", 0.2202, 0.2202, 0.2202], ["S", "4a", 0.4868, 0.4868, 0.4868], ["S", "4a", 0.8736, 0.8736, 0.8736], ["S", "12b", 0.1234, 0.1279, 0.8575]]}}, "measured": ["Measured at an unlisted temperature: a = 10.475 Å (Pertlik, Journal of Solid State Chemistry, 1994; COD 9012202). The relaxed volume is 2.6% smaller. In the measured cell, the relaxed fractional coordinates put every atom within 0.14 Å of its measured place."], "notes_on_the_results": {"notes": ["Relaxed Ag₇AsS₆: space group P2_13, 56 atoms in the primitive cell, 19.98 Å³ per atom, 6.07 g/cm³", "Neighbours: Ag1 has 2 S at 2.40 Å (180° apart) and 3 Ag at 2.94 Å. Ag2 has 4 S (3 at 2.48 to 2.55 and 1 at 3.07 Å) and 4 Ag (1 at 2.96, 1 at 2.99 and 2 at 3.23 Å). Ag3 has 4 S at 2.51 to 2.74 Å and 3 Ag (1 at 2.94, 1 at 2.96 and 1 at 2.99 Å) [AgS₄, with angles of 89 to 136°]. As has 4 S (3 at 2.20 and 1 at 2.21 Å) [AsS₄ tetrahedron]. S1 has 7 Ag (1 at 2.40, 3 at 2.51 and 3 at 3.07 Å). S2 has 7 Ag (1 at 2.40, 3 at 2.53 and 3 at 2.74 Å). S3 and S4 have 1 As at 2.20 to 2.21 Å and 3 Ag at 2.48 to 2.67 Å.", "Formation energy: −0.065 eV per atom, from fcc Ag (space group Fm-3m), grey As (space group R-3m) and orthorhombic S₈ (space group Fddd).", "Magnetism: no moments survive from a start with parallel spins.", "Band gap (PBE+D3): 0.46 eV, direct, at Γ."]}, "run_times": {"this_calculation": ["The learned potential PET-MAD, first guess at the structure, which DFT may not use (56 atoms): 13 s on 4 vCPUs (AMD EPYC).", "PBE+D3 single point, 3 runs (56 atoms): from 23 s (3×3×3 k-mesh, spin-polarised) to 87 s (4×4×4 k-mesh) on 16 vCPUs, summing to 3.2 min.", "PBE+D3 relaxation (56 atoms, 3×3×3 k-mesh, 6 steps): 59 s on 16 vCPUs (Intel Xeon).", "PBE+D3 single point with band energies, 3 runs (56 atoms, 3×3×3 k-mesh): from 57 s (bands at 9 k-points) to 89 s (bands at 22 k-points) on 16 vCPUs (Intel Xeon), summing to 3.5 min.", "s-dftd3, D3 dispersion energies at several volumes (56 atoms): 1 s on 4 vCPUs (Intel Xeon).", "Together these used 2.1 vCPU-hours."]}}